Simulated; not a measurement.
{"formula": "MgZnS2", "space_group": "Pmc2_1", "property": "point defect", "of": {"defect": "Al on Mg's site"}, "method": {"name": "HSE06 supercell at one k-point, with the atoms held where r²SCAN left them after a search in PBEsol, and corrected for its size", "program": "VASP 6.6.1, with our DFT code for the band gap and the permittivities, and pydefect 0.10.1 for the correction"}, "notes": ["Charges from +1 to −1 were calculated, in a supercell of 48 atoms whose images lie 10.1 Å apart. There, at one mean-value k-point, away from Γ, VASP relaxed ten defect structures with PBEsol, and then, with r²SCAN, the best at each charge that the defect held. A relaxation stops, often at its first step in the second functional, once it is predicted to gain under 4 meV more in the first or 8 meV in the second, and that gain is counted. One that runs out of steps may have up to 50 meV left. The size correction (after Kumagai and Oba) uses a static permittivity of 7.1 to 7.6 by axis.", "Only the nearest neighbours are listed, so longer bonds may be left out.", "The remaining notes are on the crystal's structure and ground state.", "The gap in r²SCAN is typically 20 to 30% too narrow, by our tests."], "caution": "Some of these results are doubtful; see the notes after them.", "values": {"host_band_gap_eV": 3.88, "stable_charges": [1, 0], "transition_levels": [{"charges": "+1/0", "above_valence_band_eV": 3.82, "below_conduction_band_eV": 0.06, "kind": "shallow donor"}]}, "structure": {"cell": {"a": 3.906, "b": 6.795, "c": 6.368}, "sites": [["Mg", "2a", 0, 0.1708, 0], ["Zn", "2b", 0.5, 0.336, 0.5], ["S", "2a", 0, 0.1737, 0.3853], ["S", "2b", 0.5, 0.3434, 0.8679]], "relaxed_in": "r²SCAN", "starting_structure": "a calculated one from the Alexandria database"}, "ground_state": {"method": "r²SCAN", "program": "our DFT code", "energy_above_hull_meV_per_atom": 26, "magnetic_order": "none"}, "notes_on_the_results": {"notes": ["VASP then ran HSE06 on three of the defect's structures and on the perfect cell, with the atoms held. Those are the states that were stable in r²SCAN or might become so, and the hybrid hasn't tested any other charge. The valence-band top is the perfect cell's highest level, moved by r²SCAN's step from its k-point to the true top, and the gap of 3.9 eV is HSE06's by our DFT code.", "As the Fermi level rises through the gap, the defect's charge goes from +1 to 0. (+1/0) is shallow: no deeper state of its electron was found, and a hydrogen-like model with a calculated band mass of 0.25 free-electron masses binds it by roughly 0.062 eV. No negative state was found to be stable in the gap (though the crossing (+1/−1) lies only 0.01 eV inside the conduction band).", "Counting from the valence-band top, the study from r²SCAN's energies, in the same gap, has (+1/0) shallow, about 0.062 eV from the conduction-band bottom by a hydrogen-like model; (0/−1) at 3.84 eV.", "At a charge of +1, it has 4 S at 2.29 Å, where Mg had 4 S at 2.44 Å.", "A shallow level's depth isn't the hybrid's own, since the model takes its mass and permittivity from the study in r²SCAN. HSE06 often makes so wide a gap too narrow, by a few tenths of an eV or, in the widest, by over 2 eV, so levels may lie further from one edge or both than is given, and one just inside the true gap may be missed."], "on_the_method": {"known_error": "Twenty donors' levels were 0.13 eV from measured ones on average, but the eight deeper than 0.1 eV were 0.3 off and the worst 1.2."}}, "run_times": {"this_property": ["Our DFT code, r²SCAN single point (8 atoms, 54 k-points): 7 s on 4 vCPUs (AMD EPYC).", "Our DFT code, HSE06 single point with band energies (8 atoms, 45 k-points, bands at 1 k-point): 25 s on 16 vCPUs (AMD EPYC).", "Our DFT code, r²SCAN single point with band energies (8 atoms, 128 k-points, bands at 4 k-points): 10 s on 4 vCPUs (AMD EPYC).", "Our DFT code, r²SCAN DFPT Γ-point phonons, permittivity and Born charges with their ground state (8 atoms, 54 k-points, further k-points of its own for the field's response): 44 s on 16 vCPUs (Intel Xeon).", "pydefect, finite-size charge corrections, 19 runs: 2 to 5 s each on 4 vCPUs (AMD EPYC), summing to 66 s.", "Its runs, timed or not, include those on the perfect crystal, and the semilocal search for the defect's structures."]}}